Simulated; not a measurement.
{"formula": "Ba3Ta4O12", "space_group": "Im-3m", "property": "shifts of the vibrations at Γ with pressure", "method": {"name": "harmonic modes at Γ, from force constants by perturbation theory in r²SCAN, in cells with 2% less and more volume, with the shape and atoms relaxed", "program": "The DFT code, with our own scripts for the modes and their slopes", "known_error": "In our only test on a metal, Sb, the slope was nearly twice the measured one, while in 14 insulators without moments, half of 62 measured slopes, all under 10 cm⁻¹ per GPa, were met within 0.4."}, "notes": ["A Grüneisen parameter is −d ln ν/d ln V, and a slope is that times the frequency over the bulk modulus, both at zero pressure and 0 K.", "In our tests, two codes' Grüneisen parameters differed by up to 0.15 for lines above 170 cm⁻¹, and mostly by up to 0.4 for those from 90 to 150, and none under 90 was compared. For a line near 90 cm⁻¹ that pressure softens fast, they were −5.9 and −4.4.", "In our tests on 20 non-magnetic metals in r²SCAN, 1.5 times the k-points along each axis changed the highest line's Grüneisen parameter by 3% or less in 18, and by 10 and 14% in the other two.", "The k-points can move a metal's low modes far: in our tests a denser mesh raised one by half in one metal, and made a large imaginary one real in another.", "The values leave out spin–orbit coupling."], "caution": "Some of these results are doubtful; see the notes after them.", "values": {"highest_mode_slope_cm-1_per_GPa": 7.9, "highest_mode_gruneisen_parameter": 2.19, "least_gruneisen_parameter_of_modes_from_50_cm-1": -1.19, "modes": [{"frequency_cm-1": 90, "symmetry": "A2u", "allowed_in": "neither Raman nor infrared", "gruneisen_parameter": 0.2, "slope_cm-1_per_GPa": 0.1, "kinetic_energy_and_motion": "Ta 99%"}, {"frequency_cm-1": 95, "symmetry": "T1u", "allowed_in": "infrared", "gruneisen_parameter": 2.5, "slope_cm-1_per_GPa": 1.2, "kinetic_energy_and_motion": "Ba 85%"}, {"frequency_cm-1": 115, "symmetry": "T2u", "allowed_in": "neither Raman nor infrared", "gruneisen_parameter": 2.0, "slope_cm-1_per_GPa": 1.1, "kinetic_energy_and_motion": "Ba 82%, Ta 17%"}, {"frequency_cm-1": 124, "symmetry": "Eu", "allowed_in": "neither Raman nor infrared", "gruneisen_parameter": 1.4, "slope_cm-1_per_GPa": 0.9, "kinetic_energy_and_motion": "Ta 99%"}, {"frequency_cm-1": 135, "symmetry": "T1u", "allowed_in": "infrared", "gruneisen_parameter": 1.9, "slope_cm-1_per_GPa": 1.3, "kinetic_energy_and_motion": "Ba 71%, Ta 26%"}, {"frequency_cm-1": 195, "symmetry": "Eg", "allowed_in": "Raman", "gruneisen_parameter": -1.19, "slope_cm-1_per_GPa": -1.1, "kinetic_energy_and_motion": "O 100%"}, {"frequency_cm-1": 203, "symmetry": "A2g", "allowed_in": "neither Raman nor infrared", "gruneisen_parameter": -0.13, "slope_cm-1_per_GPa": -0.1, "kinetic_energy_and_motion": "O 100%"}, {"frequency_cm-1": 207, "symmetry": "T1u", "allowed_in": "infrared", "gruneisen_parameter": 1.96, "slope_cm-1_per_GPa": 2.0, "kinetic_energy_and_motion": "Ta 72%, O 17%"}, {"frequency_cm-1": 242, "symmetry": "T2u", "allowed_in": "neither Raman nor infrared", "gruneisen_parameter": 1.58, "slope_cm-1_per_GPa": 1.9, "kinetic_energy_and_motion": "Ta 71%, Ba 17%"}, {"frequency_cm-1": 305, "symmetry": "T1u", "allowed_in": "infrared", "gruneisen_parameter": 2.3, "slope_cm-1_per_GPa": 3.5, "kinetic_energy_and_motion": "O 82%, Ta 17%; stretches Ta–O"}, {"frequency_cm-1": 330, "symmetry": "T2u", "allowed_in": "neither Raman nor infrared", "gruneisen_parameter": 0.05, "slope_cm-1_per_GPa": 0.1, "kinetic_energy_and_motion": "O 99%"}, {"frequency_cm-1": 344, "symmetry": "T2g", "allowed_in": "Raman", "gruneisen_parameter": 0.15, "slope_cm-1_per_GPa": 0.2, "kinetic_energy_and_motion": "O 100%"}, {"frequency_cm-1": 350, "symmetry": "T1g", "allowed_in": "neither Raman nor infrared", "gruneisen_parameter": 0.5, "slope_cm-1_per_GPa": 0.9, "kinetic_energy_and_motion": "O 100%"}, {"frequency_cm-1": 390, "symmetry": "T1u", "allowed_in": "infrared", "gruneisen_parameter": 0.26, "slope_cm-1_per_GPa": 0.5, "kinetic_energy_and_motion": "O 83%, Ta 17%"}, {"frequency_cm-1": 394, "symmetry": "T2u", "allowed_in": "neither Raman nor infrared", "gruneisen_parameter": 0.22, "slope_cm-1_per_GPa": 0.4, "kinetic_energy_and_motion": "O 88%"}, {"frequency_cm-1": 447, "symmetry": "A1g", "allowed_in": "Raman", "gruneisen_parameter": 0.45, "slope_cm-1_per_GPa": 1.0, "kinetic_energy_and_motion": "O 100%"}, {"frequency_cm-1": 456, "symmetry": "Eg", "allowed_in": "Raman", "gruneisen_parameter": 0.54, "slope_cm-1_per_GPa": 1.2, "kinetic_energy_and_motion": "O 100%"}, {"frequency_cm-1": 466, "symmetry": "A2u", "allowed_in": "neither Raman nor infrared", "gruneisen_parameter": 4.26, "slope_cm-1_per_GPa": 9.8, "kinetic_energy_and_motion": "O 99%; stretches Ta–O"}, {"frequency_cm-1": 509, "symmetry": "Eu", "allowed_in": "neither Raman nor infrared", "gruneisen_parameter": 3.42, "slope_cm-1_per_GPa": 8.6, "kinetic_energy_and_motion": "O 99%; stretches Ta–O"}, {"frequency_cm-1": 544, "symmetry": "T1u", "allowed_in": "infrared", "gruneisen_parameter": 2.45, "slope_cm-1_per_GPa": 6.6, "kinetic_energy_and_motion": "O 100%; stretches Ta–O"}, {"frequency_cm-1": 601, "symmetry": "T1g", "allowed_in": "neither Raman nor infrared", "gruneisen_parameter": 2.94, "slope_cm-1_per_GPa": 8.7, "kinetic_energy_and_motion": "O 100%; stretches Ta–O"}, {"frequency_cm-1": 735, "symmetry": "T2g", "allowed_in": "Raman", "gruneisen_parameter": 2.19, "slope_cm-1_per_GPa": 7.9, "kinetic_energy_and_motion": "O 100%; stretches Ta–O"}], "bulk_modulus_GPa": 203}, "structure": {"cell": {"a": 8.09}, "sites": [["Ba", "6b", 0, 0.5, 0.5], ["Ta", "8c", 0.25, 0.25, 0.25], ["O", "24h", 0, 0.2538, 0.2538]], "relaxed_in": "r²SCAN", "starting_structure": "a calculated one from the Alexandria database"}, "ground_state": {"method": "r²SCAN", "program": "dft", "energy_above_hull_meV_per_atom": 26, "magnetic_order": "none"}, "notes_on_the_results": {"notes": ["If it's really a metal, free electrons largely hide the infrared lines.", "A separate calculation of its harmonic spectrum, by frozen waves, found no imaginary mode at its own wavevectors."]}, "run_times": {"this_property": ["r²SCAN relaxation in a fixed cell, 3 runs (19 atoms, 7×7×7 k-mesh): from 4 s (1 step) to 13 s (3 steps) on 16 vCPUs, summing to 29 s.", "r²SCAN DFPT Γ-point phonons with their ground state, 3 runs (19 atoms, 7×7×7 k-mesh): 18 to 24 min each on 16 vCPUs (Intel Xeon), summing to 64 min.", "Together these used 17 vCPU-hours."]}}